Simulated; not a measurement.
{"formula": "Li3MoO4", "space_group": "Pmmn", "property": "orbital make-up of the electronic states", "method": {"name": "r²SCAN+U (U = 2.7 eV on Mo), with Löwdin's projections of the states", "program": "our DFT code", "known_error": "In our tests on eleven compounds of Cr to Ni, VASP's U, which acts on other orbitals than our DFT code's, gave the d states 1 to 9 points more of the valence edge, in one made the lowest empty state another band's, and moved the d states' centre up by up to 0.4 eV and the anion's p down by up to 0.6 in the five where those were compared, while another choice of orbitals often changes a share by 10 to 60% of itself."}, "notes": ["Our DFT code projects the states on free atoms' orbitals, made orthogonal by Löwdin's method, and our own script averages over energy, so counts and shares are approximate.", "A shell's centre is the mean energy of the middle 80% of its filled states, over all its element's atoms, and its marks are the means around their 10% and 90% points. Its count includes its share of the bonds, so a formally empty shell has one too.", "What a shell has below the lowest energy that is counted, as in the 2s bands of N, O and F, is left out, so its count can be short.", "Energies are from the valence-band top, and states are counted down to −12 eV. A shell may have gaps between its marks, so its centre is a mean and needn't be a level. Weight in a distant band can pull a mark far out, and the centre too.", "The U lowers the filled states of the shell that it acts on and raises the empty ones, so these figures depend on its size.", "The shares of the highest filled and the lowest empty state are means over any states that are degenerate with them. Those within 0.3 eV can differ, since a flatter band nearby can outweigh that state.", "The rest of the states lies in shells that aren't named, such as most elements' outer s, or in no orbital, as between the atoms. Most metals' empty p shells aren't projected on, so their neighbours' counts and shares take in part of that weight.", "The remaining notes are on the crystal's structure and ground state.", "The gap in r²SCAN+U may be too narrow, but a U on Mo or W can also open a gap in a crystal that is really a metal.", "r²SCAN+U can choose the wrong magnetic order, or give one to a crystal that really has none.", "A U can give moments to a compound with one d electron that really has none, as it does the metal SrVO₃, and VO₂, whose ions really pair."], "caution": "The crystal's structure or ground state is in some doubt; see the notes after the results.", "values": {"filled_shells": {"Mo 4d": {"electrons_per_atom": 3.6, "centre_eV": -5.22, "lower_mark_eV": -6.5, "upper_mark_eV": -0.9}, "O 2p": {"electrons_per_atom": 5.1, "centre_eV": -4.07, "lower_mark_eV": -6.1, "upper_mark_eV": -2.4}}, "shares_within_0.3_eV_of_the_valence_band_top_percent": {"Mo 4d": 50, "O 2p": 46, "the rest": 4}, "shares_within_0.3_eV_of_the_conduction_band_bottom_percent": {"Mo 4d": 72, "O 2p": 25, "the rest": 4}, "shares_of_the_highest_filled_state_percent": {"Mo 4d": 49, "O 2p": 47, "the rest": 5}, "shares_of_the_lowest_empty_state_percent": {"Mo 4d": 74, "O 2p": 23, "the rest": 4}}, "structure": {"origin_choice": 2, "cell": {"a": 4.076, "b": 6.697, "c": 5.991}, "sites": [["Li", "2a", 0.25, 0.25, 0.1907], ["Li", "4e", 0.25, 0.5055, 0.655], ["Mo", "2b", 0.25, 0.75, 0.1511], ["O", "2a", 0.25, 0.25, 0.845], ["O", "2b", 0.25, 0.75, 0.8497], ["O", "4e", 0.25, 0.521, 0.327]], "relaxed_in": "r²SCAN+U (U = 2.7 eV on Mo)", "starting_structure": "a calculated one from the Open Quantum Materials Database"}, "ground_state": {"method": "r²SCAN+U", "program": "our DFT code", "energy_above_hull_meV_per_atom": 5, "magnetic_order": "antiferromagnetic"}, "notes_on_the_results": {"notes": ["The remaining notes are on the crystal's structure and ground state.", "Against the structure on which the magnetic orders were first compared, the lowest one's relaxation strains the crystal by up to 2.3% and shifts atoms by up to 0.06 Å.", "The electrons with a U may settle in several states, and this is the lowest that a search found in this cell."]}, "run_times": {"this_property": ["Our DFT code, r²SCAN+U single point with density of states (32 atoms, 80 k-points, 640-point k-mesh for the density of states, spin-polarised): 49 s on 16 vCPUs (AMD EPYC)."]}}